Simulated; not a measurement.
{"material": "amorphous Si₀.₇Y₀.₃O₁.₈₅ on 4H-SiC", "family": "amorphous insulators on GaN and silicon carbide", "design": {"channel": "4H-SiC", "host": "Si", "guest": "Y", "share": 0.3, "nitrogen": 0}, "what": "one periodic stack of amorphous Si₀.₇Y₀.₃O₁.₈₅ and 4H-SiC(0001), with two interfaces", "formula": "Y10C120H24O75Si144", "method": "Quenched from the melt with the learned potential PET-MAD, and partly relaxed in r²SCAN with the channel's inner planes held. The barriers use this stack's line-up, HSE06 edges for the channel, and dielectric-dependent PBE0 edges for the vibrating glass. The channel is two mirrored halves, whose backs are capped with hydrogen and face each other across a gap.", "check_against_measurements": {"summary": "Barriers for holes were compared with 18 photoemission values from three groups, mostly of simple oxides on GaN. A change of insulator within one group's values was 0.63 eV off, against 1.03 eV for predicting no change, but among the metal oxides alone it was hardly better than predicting no change. Barriers for electrons failed the same check (1.6 eV off, no better than no change), and oxynitrides, the interface's own dipole and the other properties are unchecked.", "properties": {"barrier for holes": {"bar": "missed, with an error in a change of 0.63 eV, where 0.5 was allowed and predicting no change gives 1.03", "least_change_taken_as_resolved": "0.65 eV"}}, "failed": {"barrier for electrons": "an error in a change of 1.63 eV, against a bar of 0.50 and 1.60 for predicting no change"}}, "known_limit": "Against 12 measured cases on GaN and SiC, ten of this method's conduction edges were within about 0.8 eV, as often high as low. MgO's was about 3 eV too low, and that of an oxide of Al and Ti 1.5 eV too high. So a change in the barrier for electrons between insulators was no better than predicting none.", "caveats": ["By our own rule, a cell is partly crystallised if its cations' strongest Bragg peak is over half a perfect crystal's. Glassy ones have 0.15 to 0.4 of it, and some lie between.", "The hybrid's gaps of these glasses can miss those of real films by about 2 eV either way. Silica's is 9.9 eV against a measured 8.9 (Afanas'ev and Stesmans, 2000), and MgO's barriers on GaN are 2.3 eV for holes and 0.1 for electrons, against a measured 1.2 and 2.8 (Supardan and colleagues, 2019)."], "against_photoemission": "This very pair wasn't compared. In the check's SiO₂ on 4H-SiC, the insulator's conduction edge over the channel's valence edge is 0.13 eV above one group's measured value, and the barrier for holes is 0.88 eV above one group's measured value. This design may miss by another amount.", "quench_ps": 13.8, "partly_crystallised": false, "strongest_bragg_peak_of_the_cations": 0.215, "barriers_ev": {"electrons": 2.018, "holes": 2.658}, "r2scan_gap_at_one_k_point_ev": 2.822, "largest_force_left_ev_angstrom": 0.13, "structure_from_learned_potential": {"lattice_angstrom": [[9.228, 5.328, 0.0], [-9.228, 5.328, 0.0], [0.0, 0.0, 44.438]], "sites_fractional": [["Si", 0.0038, 0.5025, 0.6155], ["Si", 0.1656, 0.8327, 0.6145], ["Si", 0.9989, 0.997, 0.6154], ["Si", 0.1708, 0.3345, 0.6143], ["Si", 0.3355, 0.6692, 0.6189], ["Si", 0.3354, 0.1653, 0.617], ["Si", 0.5008, 0.5042, 0.6168], ["Si", 0.6694, 0.8413, 0.6196], ["Si", 0.4971, 0.999, 0.6178], ["Si", 0.6671, 0.3389, 0.6154], ["Si", 0.8354, 0.6683, 0.6152], ["Si", 0.8393, 0.1761, 0.6184], ["C", 0.1696, 0.6681, 0.6025], ["C", 0.3342, 0.0002, 0.6023], ["C", 0.1684, 0.1645, 0.6027], ["C", 0.3356, 0.504, 0.6024], ["C", 0.5017, 0.8361, 0.6038], ["C", 0.4983, 0.3351, 0.6025], ["C", 0.6685, 0.6717, 0.6037], ["C", 0.8356, 0.0065, 0.6039], ["C", 0.6671, 0.1681, 0.6044], ["C", 0.8357, 0.5018, 0.6018], ["C", 0.0002, 0.8334, 0.6004], ["C", 0.0029, 0.3356, 0.6019], ["Si", 0.1675, 0.6667, 0.56], ["Si", 0.3337, 0.0, 0.5598], ["Si", 0.1671, 0.1658, 0.5599], ["Si", 0.334, 0.5014, 0.56], ["Si", 0.5003, 0.8338, 0.5608], ["Si", 0.4992, 0.3336, 0.56], ["Si", 0.6667, 0.668, 0.5605], ["Si", 0.8333, 0.0012, 0.5607], ["Si", 0.6667, 0.1662, 0.5607], ["Si", 0.8338, 0.5005, 0.5596], ["Si", 0.9998, 0.8332, 0.559], ["Si", 0.0001, 0.3333, 0.5597], ["C", 0.1667, 0.5, 0.546], ["C", 0.3333, 0.8333, 0.546], ["C", 0.1667, 1.0, 0.546], ["C", 0.3333, 0.3333, 0.546], ["C", 0.5, 0.6667, 0.546], ["C", 0.5, 0.1667, 0.546], ["C", 0.6667, 0.5, 0.546], ["C", 0.8333, 0.8333, 0.546], ["C", 0.6667, 1.0, 0.546], ["C", 0.8333, 0.3333, 0.546], ["C", 0.0, 0.6667, 0.546], ["C", 0.0, 0.1667, 0.546], ["Si", 0.1667, 0.5, 0.5034], ["Si", 0.3333, 0.8333, 0.5034], ["Si", 0.1667, 1.0, 0.5034], ["Si", 0.3333, 0.3333, 0.5034], ["Si", 0.5, 0.6667, 0.5034], ["Si", 0.5, 0.1667, 0.5034], ["Si", 0.6667, 0.5, 0.5034], ["Si", 0.8333, 0.8333, 0.5034], ["Si", 0.6667, 1.0, 0.5034], ["Si", 0.8333, 0.3333, 0.5034], ["Si", 0.0, 0.6667, 0.5034], ["Si", 0.0, 0.1667, 0.5034], ["C", 0.1667, 0.6667, 0.4892], ["C", 0.3333, 0.0, 0.4892], ["C", 0.1667, 0.1667, 0.4892], ["C", 0.3333, 0.5, 0.4892], ["C", 0.5, 0.8333, 0.4892], ["C", 0.5, 0.3333, 0.4892], ["C", 0.6667, 0.6667, 0.4892], ["C", 0.8333, 0.0, 0.4892], ["C", 0.6667, 0.1667, 0.4892], ["C", 0.8333, 0.5, 0.4892], ["C", 0.0, 0.8333, 0.4892], ["C", 0.0, 0.3333, 0.4892], ["Si", 0.1667, 0.6667, 0.4467], ["Si", 0.3333, 0.0, 0.4467], ["Si", 0.1667, 0.1667, 0.4467], ["Si", 0.3333, 0.5, 0.4467], ["Si", 0.5, 0.8333, 0.4467], ["Si", 0.5, 0.3333, 0.4467], ["Si", 0.6667, 0.6667, 0.4467], ["Si", 0.8333, 0.0, 0.4467], ["Si", 0.6667, 0.1667, 0.4467], ["Si", 0.8333, 0.5, 0.4467], ["Si", 0.0, 0.8333, 0.4467], ["Si", 0.0, 0.3333, 0.4467], ["C", 1.0, 0.5, 0.4327], ["C", 0.1667, 0.8333, 0.4327], ["C", 0.0, 0.0, 0.4327], ["C", 0.1667, 0.3333, 0.4327], ["C", 0.3333, 0.6667, 0.4327], ["C", 0.3333, 0.1667, 0.4327], ["C", 0.5, 0.5, 0.4327], ["C", 0.6667, 0.8333, 0.4327], ["C", 0.5, 1.0, 0.4327], ["C", 0.6667, 0.3333, 0.4327], ["C", 0.8333, 0.6667, 0.4327], ["C", 0.8333, 0.1667, 0.4327], ["Si", 1.0, 0.5, 0.39], ["Si", 0.1667, 0.8333, 0.39], ["Si", 0.0, 0.0, 0.39], ["Si", 0.1667, 0.3333, 0.39], ["Si", 0.3333, 0.6667, 0.39], ["Si", 0.3333, 0.1667, 0.39], ["Si", 0.5, 0.5, 0.39], ["Si", 0.6667, 0.8333, 0.39], ["Si", 0.5, 1.0, 0.39], ["Si", 0.6667, 0.3333, 0.39], ["Si", 0.8333, 0.6667, 0.39], ["Si", 0.8333, 0.1667, 0.39], ["C", 0.1667, 0.6667, 0.3758], ["C", 0.3333, 0.0, 0.3758], ["C", 0.1667, 0.1667, 0.3758], ["C", 0.3333, 0.5, 0.3758], ["C", 0.5, 0.8333, 0.3758], ["C", 0.5, 0.3333, 0.3758], ["C", 0.6667, 0.6667, 0.3758], ["C", 0.8333, 0.0, 0.3758], ["C", 0.6667, 0.1667, 0.3758], ["C", 0.8333, 0.5, 0.3758], ["C", 0.0, 0.8333, 0.3758], ["C", 0.0, 0.3333, 0.3758], ["H", 0.1667, 0.6667, 0.3518], ["H", 0.3333, 0.0, 0.3518], ["H", 0.1667, 0.1667, 0.3518], ["H", 0.3333, 0.5, 0.3518], ["H", 0.5, 0.8333, 0.3518], ["H", 0.5, 0.3333, 0.3518], ["H", 0.6667, 0.6667, 0.3518], ["H", 0.8333, 0.0, 0.3518], ["H", 0.6667, 0.1667, 0.3518], ["H", 0.8333, 0.5, 0.3518], ["H", 0.0, 0.8333, 0.3518], ["H", 0.0, 0.3333, 0.3518], ["Si", 0.0019, 0.5028, 0.0022], ["Si", 0.1654, 0.8415, 0.9992], ["Si", 0.9992, 0.0027, 0.9971], ["Si", 0.1603, 0.3315, 0.998], ["Si", 0.3304, 0.6698, 0.9988], ["Si", 0.3368, 0.1753, 0.9976], ["Si", 0.4956, 0.4994, 0.9988], ["Si", 0.6666, 0.8337, 0.9991], ["Si", 0.5, 0.0022, 0.0022], ["Si", 0.6654, 0.3337, 0.0032], ["Si", 0.8324, 0.6624, 0.9996], ["Si", 0.8318, 0.1697, 0.0016], ["C", 0.1677, 0.6737, 0.0139], ["C", 0.3329, 0.0056, 0.0131], ["C", 0.1674, 0.1676, 0.0127], ["C", 0.3299, 0.5018, 0.0126], ["C", 0.4992, 0.8331, 0.0136], ["C", 0.4991, 0.3366, 0.0144], ["C", 0.6656, 0.6657, 0.0126], ["C", 0.8326, 0.0012, 0.0132], ["C", 0.6654, 0.1673, 0.0167], ["C", 0.8333, 0.5001, 0.0154], ["C", 0.9963, 0.8339, 0.013], ["C", 0.9988, 0.3351, 0.0148], ["Si", 0.1673, 0.6684, 0.0566], ["Si", 0.3327, 0.0015, 0.0563], ["Si", 0.167, 0.1667, 0.0556], ["Si", 0.3325, 0.5001, 0.0558], ["Si", 0.4999, 0.8329, 0.0565], ["Si", 0.4989, 0.3336, 0.0568], ["Si", 0.6665, 0.6664, 0.056], ["Si", 0.8335, 0.0, 0.0562], ["Si", 0.6667, 0.1667, 0.0579], ["Si", 0.8334, 0.5002, 0.0574], ["Si", 0.9993, 0.8337, 0.056], ["Si", 0.0, 0.3334, 0.0569], ["C", 0.1667, 0.5, 0.0707], ["C", 0.3333, 0.8333, 0.0707], ["C", 0.1667, 1.0, 0.0707], ["C", 0.3333, 0.3333, 0.0707], ["C", 0.5, 0.6667, 0.0707], ["C", 0.5, 0.1667, 0.0707], ["C", 0.6667, 0.5, 0.0707], ["C", 0.8333, 0.8333, 0.0707], ["C", 0.6667, 1.0, 0.0707], ["C", 0.8333, 0.3333, 0.0707], ["C", 0.0, 0.6667, 0.0707], ["C", 0.0, 0.1667, 0.0707], ["Si", 0.1667, 0.5, 0.1133], ["Si", 0.3333, 0.8333, 0.1133], ["Si", 0.1667, 1.0, 0.1133], ["Si", 0.3333, 0.3333, 0.1133], ["Si", 0.5, 0.6667, 0.1133], ["Si", 0.5, 0.1667, 0.1133], ["Si", 0.6667, 0.5, 0.1133], ["Si", 0.8333, 0.8333, 0.1133], ["Si", 0.6667, 1.0, 0.1133], ["Si", 0.8333, 0.3333, 0.1133], ["Si", 0.0, 0.6667, 0.1133], ["Si", 0.0, 0.1667, 0.1133], ["C", 0.1667, 0.6667, 0.1275], ["C", 0.3333, 0.0, 0.1275], ["C", 0.1667, 0.1667, 0.1275], ["C", 0.3333, 0.5, 0.1275], ["C", 0.5, 0.8333, 0.1275], ["C", 0.5, 0.3333, 0.1275], ["C", 0.6667, 0.6667, 0.1275], ["C", 0.8333, 0.0, 0.1275], ["C", 0.6667, 0.1667, 0.1275], ["C", 0.8333, 0.5, 0.1275], ["C", 0.0, 0.8333, 0.1275], ["C", 0.0, 0.3333, 0.1275], ["Si", 0.1667, 0.6667, 0.17], ["Si", 0.3333, 0.0, 0.17], ["Si", 0.1667, 0.1667, 0.17], ["Si", 0.3333, 0.5, 0.17], ["Si", 0.5, 0.8333, 0.17], ["Si", 0.5, 0.3333, 0.17], ["Si", 0.6667, 0.6667, 0.17], ["Si", 0.8333, 0.0, 0.17], ["Si", 0.6667, 0.1667, 0.17], ["Si", 0.8333, 0.5, 0.17], ["Si", 0.0, 0.8333, 0.17], ["Si", 0.0, 0.3333, 0.17], ["C", 1.0, 0.5, 0.184], ["C", 0.1667, 0.8333, 0.184], ["C", 0.0, 0.0, 0.184], ["C", 0.1667, 0.3333, 0.184], ["C", 0.3333, 0.6667, 0.184], ["C", 0.3333, 0.1667, 0.184], ["C", 0.5, 0.5, 0.184], ["C", 0.6667, 0.8333, 0.184], ["C", 0.5, 1.0, 0.184], ["C", 0.6667, 0.3333, 0.184], ["C", 0.8333, 0.6667, 0.184], ["C", 0.8333, 0.1667, 0.184], ["Si", 1.0, 0.5, 0.2266], ["Si", 0.1667, 0.8333, 0.2266], ["Si", 0.0, 0.0, 0.2266], ["Si", 0.1667, 0.3333, 0.2266], ["Si", 0.3333, 0.6667, 0.2266], ["Si", 0.3333, 0.1667, 0.2266], ["Si", 0.5, 0.5, 0.2266], ["Si", 0.6667, 0.8333, 0.2266], ["Si", 0.5, 1.0, 0.2266], ["Si", 0.6667, 0.3333, 0.2266], ["Si", 0.8333, 0.6667, 0.2266], ["Si", 0.8333, 0.1667, 0.2266], ["C", 0.1667, 0.6667, 0.2408], ["C", 0.3333, 0.0, 0.2408], ["C", 0.1667, 0.1667, 0.2408], ["C", 0.3333, 0.5, 0.2408], ["C", 0.5, 0.8333, 0.2408], ["C", 0.5, 0.3333, 0.2408], ["C", 0.6667, 0.6667, 0.2408], ["C", 0.8333, 0.0, 0.2408], ["C", 0.6667, 0.1667, 0.2408], ["C", 0.8333, 0.5, 0.2408], ["C", 0.0, 0.8333, 0.2408], ["C", 0.0, 0.3333, 0.2408], ["H", 0.1667, 0.6667, 0.2649], ["H", 0.3333, 0.0, 0.2649], ["H", 0.1667, 0.1667, 0.2649], ["H", 0.3333, 0.5, 0.2649], ["H", 0.5, 0.8333, 0.2649], ["H", 0.5, 0.3333, 0.2649], ["H", 0.6667, 0.6667, 0.2649], ["H", 0.8333, 0.0, 0.2649], ["H", 0.6667, 0.1667, 0.2649], ["H", 0.8333, 0.5, 0.2649], ["H", 0.0, 0.8333, 0.2649], ["H", 0.0, 0.3333, 0.2649], ["O", 0.6564, 0.0598, 0.8697], ["O", 0.4909, 0.7631, 0.9146], ["O", 0.5729, 0.6861, 0.7026], ["Si", 0.0037, 0.8242, 0.6655], ["O", 0.0118, 0.0925, 0.7995], ["O", 0.5644, 0.9325, 0.8171], ["O", 0.1065, 0.1484, 0.6985], ["O", 0.1362, 0.3189, 0.9628], ["O", 0.6763, 0.8625, 0.6557], ["O", 0.9228, 0.9413, 0.7458], ["Y", 0.1543, 0.0275, 0.731], ["Si", 0.9357, 0.3624, 0.676], ["O", 0.9849, 0.8343, 0.7006], ["O", 0.6139, 0.465, 0.701], ["Y", 0.0044, 0.4525, 0.8816], ["O", 0.7664, 0.9829, 0.9155], ["Si", 0.9905, 0.2264, 0.8109], ["Si", 0.4055, 0.0752, 0.6776], ["O", 0.6673, 0.3583, 0.6512], ["O", 0.1632, 0.9663, 0.8411], ["O", 0.0439, 0.5143, 0.7451], ["O", 0.3343, 0.9334, 0.805], ["Si", 0.3717, 0.312, 0.7812], ["O", 0.8436, 0.4462, 0.918], ["Y", 0.222, 0.4613, 0.7465], ["Si", 0.3263, 0.7116, 0.9263], ["O", 0.9167, 0.2398, 0.8986], ["O", 0.918, 0.8069, 0.8627], ["O", 0.8588, 0.2105, 0.6558], ["Si", 0.6582, 0.818, 0.9264], ["O", 0.009, 0.5183, 0.9654], ["O", 0.7587, 0.0025, 0.7739], ["Si", 0.2252, 0.0015, 0.8073], ["O", 0.5483, 0.4071, 0.9108], ["O", 0.4845, 0.4836, 0.9619], ["Y", 0.43, 0.5404, 0.8906], ["O", 0.1036, 0.359, 0.833], ["O", 0.3116, 0.1746, 0.8041], ["Si", 0.26, 0.4952, 0.819], ["O", 0.8579, 0.6819, 0.6521], ["Si", 0.7861, 0.7738, 0.8381], ["O", 0.6662, 0.984, 0.7174], ["Y", 0.6927, 0.4186, 0.8162], ["O", 0.6482, 0.1584, 0.9182], ["Y", 0.0589, 0.1636, 0.925], ["O", 0.8235, 0.3854, 0.6966], ["Si", 0.6595, 0.1714, 0.9536], ["O", 0.3227, 0.693, 0.7351], ["O", 0.5412, 0.1958, 0.697], ["Y", 0.8007, 0.8937, 0.6986], ["O", 0.1404, 0.9613, 0.9034], ["O", 0.3059, 0.4192, 0.7922], ["Si", 0.1589, 0.8535, 0.9263], ["O", 0.0442, 0.098, 0.8748], ["O", 0.1332, 0.9163, 0.7771], ["Si", 0.7495, 0.113, 0.8999], ["O", 0.7283, 0.8789, 0.8493], ["O", 0.1476, 0.8311, 0.6514], ["O", 0.0054, 0.4954, 0.6523], ["O", 0.3013, 0.9647, 0.7027], ["O", 0.8348, 0.6323, 0.9628], ["Si", 0.4251, 0.3473, 0.9375], ["Si", 0.6874, 0.0645, 0.7496], ["Si", 0.9117, 0.3862, 0.7641], ["O", 0.2983, 0.8418, 0.9169], ["O", 0.365, 0.5548, 0.8469], ["O", 0.8368, 0.1556, 0.8274], ["O", 0.5411, 0.408, 0.7819], ["O", 0.3238, 0.6813, 0.962], ["O", 0.2292, 0.602, 0.7986], ["O", 0.1785, 0.3268, 0.6504], ["Si", 0.5083, 0.525, 0.6894], ["O", 0.5191, 0.0231, 0.9656], ["Si", 0.5099, 0.0319, 0.8006], ["O", 0.9892, 0.9634, 0.652], ["Si", 0.6984, 0.0066, 0.8398], ["O", 0.4738, 0.9954, 0.6556], ["O", 0.8505, 0.4763, 0.8567], ["Si", 0.1728, 0.3065, 0.6858], ["O", 0.6791, 0.7009, 0.9083], ["O", 0.3395, 0.6751, 0.655], ["O", 0.3439, 0.1527, 0.6543], ["O", 0.6628, 0.3165, 0.9662], ["Si", 0.8816, 0.9564, 0.7798], ["Si", 0.0682, 0.9661, 0.8699], ["O", 0.808, 0.1742, 0.9649], ["O", 0.8301, 0.8164, 0.8025], ["Si", 0.919, 0.5646, 0.9438], ["Y", 0.1958, 0.7332, 0.7681], ["O", 0.5003, 0.5066, 0.6533], ["O", 0.8643, 0.4683, 0.7868], ["O", 0.2819, 0.256, 0.7499], ["O", 0.9954, 0.0033, 0.961], ["O", 0.0052, 0.3131, 0.7793], ["O", 0.6604, 0.8206, 0.9625], ["O", 0.0152, 0.6961, 0.919], ["O", 0.3328, 0.4291, 0.7004], ["O", 0.2935, 0.333, 0.9161], ["Y", 0.444, 0.8049, 0.6944], ["Y", 0.7633, 0.565, 0.8898], ["O", 0.2302, 0.5708, 0.9053], ["O", 0.1655, 0.8647, 0.9626], ["O", 0.7829, 0.2409, 0.7478], ["O", 0.6773, 0.6027, 0.8438], ["O", 0.0637, 0.3663, 0.6976], ["Si", 0.664, 0.3563, 0.6874], ["O", 0.3588, 0.2016, 0.9599], ["O", 0.5843, 0.1885, 0.8144], ["O", 0.5295, 0.0221, 0.764]]}, "structure_after_r2scan": {"lattice_angstrom": [[9.228, 5.328, 0.0], [-9.228, 5.328, 0.0], [0.0, 0.0, 44.438]], "sites_fractional": [["Si", 0.0031, 0.5007, 0.6157], ["Si", 0.1654, 0.8312, 0.6143], ["Si", 0.9983, 0.9955, 0.6155], ["Si", 0.1705, 0.3323, 0.6147], ["Si", 0.3349, 0.6672, 0.6188], ["Si", 0.3351, 0.1634, 0.6171], ["Si", 0.5004, 0.5019, 0.6168], ["Si", 0.6683, 0.8392, 0.6196], ["Si", 0.497, 0.9975, 0.6175], ["Si", 0.6668, 0.3369, 0.6156], ["Si", 0.8344, 0.6661, 0.6151], ["Si", 0.8386, 0.1744, 0.6184], ["C", 0.1688, 0.6664, 0.6026], ["C", 0.3338, 0.9987, 0.6022], ["C", 0.1679, 0.1628, 0.6028], ["C", 0.335, 0.5017, 0.6026], ["C", 0.5011, 0.8344, 0.6038], ["C", 0.4984, 0.3334, 0.6027], ["C", 0.6677, 0.6699, 0.6037], ["C", 0.835, 0.0047, 0.6041], ["C", 0.6667, 0.1667, 0.6044], ["C", 0.835, 0.5, 0.6019], ["C", 0.9996, 0.832, 0.6004], ["C", 0.0032, 0.3343, 0.6021], ["Si", 0.1674, 0.6663, 0.5601], ["Si", 0.3336, 0.9998, 0.5599], ["Si", 0.1671, 0.1655, 0.56], ["Si", 0.3339, 0.501, 0.5602], ["Si", 0.5002, 0.8334, 0.5609], ["Si", 0.4991, 0.3332, 0.5601], ["Si", 0.6666, 0.6677, 0.5606], ["Si", 0.8333, 0.0011, 0.5608], ["Si", 0.6666, 0.166, 0.5607], ["Si", 0.8337, 0.5002, 0.5597], ["Si", 0.9997, 0.833, 0.559], ["Si", 0.0002, 0.3331, 0.5599], ["C", 0.1667, 0.5, 0.546], ["C", 0.3333, 0.8333, 0.546], ["C", 0.1667, 1.0, 0.546], ["C", 0.3333, 0.3333, 0.546], ["C", 0.5, 0.6667, 0.546], ["C", 0.5, 0.1667, 0.546], ["C", 0.6667, 0.5, 0.546], ["C", 0.8333, 0.8333, 0.546], ["C", 0.6667, 1.0, 0.546], ["C", 0.8333, 0.3333, 0.546], ["C", 0.0, 0.6667, 0.546], ["C", 0.0, 0.1667, 0.546], ["Si", 0.1667, 0.5, 0.5034], ["Si", 0.3333, 0.8333, 0.5034], ["Si", 0.1667, 1.0, 0.5034], ["Si", 0.3333, 0.3333, 0.5034], ["Si", 0.5, 0.6667, 0.5034], ["Si", 0.5, 0.1667, 0.5034], ["Si", 0.6667, 0.5, 0.5034], ["Si", 0.8333, 0.8333, 0.5034], ["Si", 0.6667, 1.0, 0.5034], ["Si", 0.8333, 0.3333, 0.5034], ["Si", 0.0, 0.6667, 0.5034], ["Si", 0.0, 0.1667, 0.5034], ["C", 0.1667, 0.6667, 0.4892], ["C", 0.3333, 0.0, 0.4892], ["C", 0.1667, 0.1667, 0.4892], ["C", 0.3333, 0.5, 0.4892], ["C", 0.5, 0.8333, 0.4892], ["C", 0.5, 0.3333, 0.4892], ["C", 0.6667, 0.6667, 0.4892], ["C", 0.8333, 0.0, 0.4892], ["C", 0.6667, 0.1667, 0.4892], ["C", 0.8333, 0.5, 0.4892], ["C", 0.0, 0.8333, 0.4892], ["C", 0.0, 0.3333, 0.4892], ["Si", 0.1667, 0.6667, 0.4467], ["Si", 0.3333, 0.0, 0.4467], ["Si", 0.1667, 0.1667, 0.4467], ["Si", 0.3333, 0.5, 0.4467], ["Si", 0.5, 0.8333, 0.4467], ["Si", 0.5, 0.3333, 0.4467], ["Si", 0.6667, 0.6667, 0.4467], ["Si", 0.8333, 0.0, 0.4467], ["Si", 0.6667, 0.1667, 0.4467], ["Si", 0.8333, 0.5, 0.4467], ["Si", 0.0, 0.8333, 0.4467], ["Si", 0.0, 0.3333, 0.4467], ["C", 1.0, 0.5, 0.4327], ["C", 0.1667, 0.8333, 0.4327], ["C", 0.0, 0.0, 0.4327], ["C", 0.1667, 0.3333, 0.4327], ["C", 0.3333, 0.6667, 0.4327], ["C", 0.3333, 0.1667, 0.4327], ["C", 0.5, 0.5, 0.4327], ["C", 0.6667, 0.8333, 0.4327], ["C", 0.5, 1.0, 0.4327], ["C", 0.6667, 0.3333, 0.4327], ["C", 0.8333, 0.6667, 0.4327], ["C", 0.8333, 0.1667, 0.4327], ["Si", 1.0, 0.5, 0.39], ["Si", 0.1667, 0.8333, 0.39], ["Si", 0.0, 0.0, 0.39], ["Si", 0.1667, 0.3333, 0.39], ["Si", 0.3333, 0.6667, 0.39], ["Si", 0.3333, 0.1667, 0.39], ["Si", 0.5, 0.5, 0.39], ["Si", 0.6667, 0.8333, 0.39], ["Si", 0.5, 1.0, 0.39], ["Si", 0.6667, 0.3333, 0.39], ["Si", 0.8333, 0.6667, 0.39], ["Si", 0.8333, 0.1667, 0.39], ["C", 0.1667, 0.6667, 0.3758], ["C", 0.3333, 0.0, 0.3758], ["C", 0.1667, 0.1667, 0.3758], ["C", 0.3333, 0.5, 0.3758], ["C", 0.5, 0.8333, 0.3758], ["C", 0.5, 0.3333, 0.3758], ["C", 0.6667, 0.6667, 0.3758], ["C", 0.8333, 0.0, 0.3758], ["C", 0.6667, 0.1667, 0.3758], ["C", 0.8333, 0.5, 0.3758], ["C", 0.0, 0.8333, 0.3758], ["C", 0.0, 0.3333, 0.3758], ["H", 0.1667, 0.6667, 0.3518], ["H", 0.3333, 0.0, 0.3518], ["H", 0.1667, 0.1667, 0.3518], ["H", 0.3333, 0.5, 0.3518], ["H", 0.5, 0.8333, 0.3518], ["H", 0.5, 0.3333, 0.3518], ["H", 0.6667, 0.6667, 0.3518], ["H", 0.8333, 0.0, 0.3518], ["H", 0.6667, 0.1667, 0.3518], ["H", 0.8333, 0.5, 0.3518], ["H", 0.0, 0.8333, 0.3518], ["H", 0.0, 0.3333, 0.3518], ["Si", 0.001, 0.5003, 0.0026], ["Si", 0.1647, 0.8381, 0.9995], ["Si", 0.9986, 0.0, 0.9975], ["Si", 0.1593, 0.329, 0.9982], ["Si", 0.3301, 0.6674, 0.9993], ["Si", 0.3355, 0.1721, 0.9981], ["Si", 0.495, 0.4968, 0.999], ["Si", 0.6662, 0.8311, 0.9994], ["Si", 0.4995, 0.9999, 0.0021], ["Si", 0.6645, 0.331, 0.0031], ["Si", 0.8323, 0.6608, 0.9998], ["Si", 0.831, 0.1673, 0.0017], ["C", 0.1671, 0.6711, 0.0141], ["C", 0.3323, 0.0027, 0.0131], ["C", 0.1667, 0.1657, 0.0129], ["C", 0.3296, 0.4996, 0.0126], ["C", 0.4991, 0.8314, 0.0136], ["C", 0.4988, 0.3344, 0.0144], ["C", 0.6652, 0.6634, 0.0127], ["C", 0.832, 0.9993, 0.0133], ["C", 0.6648, 0.1653, 0.0166], ["C", 0.8322, 0.4978, 0.0154], ["C", 0.9963, 0.8319, 0.0132], ["C", 0.9981, 0.3329, 0.0149], ["Si", 0.1672, 0.668, 0.0566], ["Si", 0.3326, 0.0009, 0.0563], ["Si", 0.1669, 0.1663, 0.0557], ["Si", 0.3324, 0.4997, 0.0558], ["Si", 0.4999, 0.8326, 0.0565], ["Si", 0.499, 0.3333, 0.0567], ["Si", 0.6664, 0.6658, 0.056], ["Si", 0.8333, 0.9997, 0.0561], ["Si", 0.6665, 0.1664, 0.0579], ["Si", 0.8331, 0.4996, 0.0573], ["Si", 0.9992, 0.8332, 0.056], ["Si", 0.9998, 0.3329, 0.0569], ["C", 0.1667, 0.5, 0.0707], ["C", 0.3333, 0.8333, 0.0707], ["C", 0.1667, 1.0, 0.0707], ["C", 0.3333, 0.3333, 0.0707], ["C", 0.5, 0.6667, 0.0707], ["C", 0.5, 0.1667, 0.0707], ["C", 0.6667, 0.5, 0.0707], ["C", 0.8333, 0.8333, 0.0707], ["C", 0.6667, 1.0, 0.0707], ["C", 0.8333, 0.3333, 0.0707], ["C", 0.0, 0.6667, 0.0707], ["C", 0.0, 0.1667, 0.0707], ["Si", 0.1667, 0.5, 0.1133], ["Si", 0.3333, 0.8333, 0.1133], ["Si", 0.1667, 1.0, 0.1133], ["Si", 0.3333, 0.3333, 0.1133], ["Si", 0.5, 0.6667, 0.1133], ["Si", 0.5, 0.1667, 0.1133], ["Si", 0.6667, 0.5, 0.1133], ["Si", 0.8333, 0.8333, 0.1133], ["Si", 0.6667, 1.0, 0.1133], ["Si", 0.8333, 0.3333, 0.1133], ["Si", 0.0, 0.6667, 0.1133], ["Si", 0.0, 0.1667, 0.1133], ["C", 0.1667, 0.6667, 0.1275], ["C", 0.3333, 0.0, 0.1275], ["C", 0.1667, 0.1667, 0.1275], ["C", 0.3333, 0.5, 0.1275], ["C", 0.5, 0.8333, 0.1275], ["C", 0.5, 0.3333, 0.1275], ["C", 0.6667, 0.6667, 0.1275], ["C", 0.8333, 0.0, 0.1275], ["C", 0.6667, 0.1667, 0.1275], ["C", 0.8333, 0.5, 0.1275], ["C", 0.0, 0.8333, 0.1275], ["C", 0.0, 0.3333, 0.1275], ["Si", 0.1667, 0.6667, 0.17], ["Si", 0.3333, 0.0, 0.17], ["Si", 0.1667, 0.1667, 0.17], ["Si", 0.3333, 0.5, 0.17], ["Si", 0.5, 0.8333, 0.17], ["Si", 0.5, 0.3333, 0.17], ["Si", 0.6667, 0.6667, 0.17], ["Si", 0.8333, 0.0, 0.17], ["Si", 0.6667, 0.1667, 0.17], ["Si", 0.8333, 0.5, 0.17], ["Si", 0.0, 0.8333, 0.17], ["Si", 0.0, 0.3333, 0.17], ["C", 1.0, 0.5, 0.184], ["C", 0.1667, 0.8333, 0.184], ["C", 0.0, 0.0, 0.184], ["C", 0.1667, 0.3333, 0.184], ["C", 0.3333, 0.6667, 0.184], ["C", 0.3333, 0.1667, 0.184], ["C", 0.5, 0.5, 0.184], ["C", 0.6667, 0.8333, 0.184], ["C", 0.5, 1.0, 0.184], ["C", 0.6667, 0.3333, 0.184], ["C", 0.8333, 0.6667, 0.184], ["C", 0.8333, 0.1667, 0.184], ["Si", 1.0, 0.5, 0.2266], ["Si", 0.1667, 0.8333, 0.2266], ["Si", 0.0, 0.0, 0.2266], ["Si", 0.1667, 0.3333, 0.2266], ["Si", 0.3333, 0.6667, 0.2266], ["Si", 0.3333, 0.1667, 0.2266], ["Si", 0.5, 0.5, 0.2266], ["Si", 0.6667, 0.8333, 0.2266], ["Si", 0.5, 1.0, 0.2266], ["Si", 0.6667, 0.3333, 0.2266], ["Si", 0.8333, 0.6667, 0.2266], ["Si", 0.8333, 0.1667, 0.2266], ["C", 0.1667, 0.6667, 0.2408], ["C", 0.3333, 0.0, 0.2408], ["C", 0.1667, 0.1667, 0.2408], ["C", 0.3333, 0.5, 0.2408], ["C", 0.5, 0.8333, 0.2408], ["C", 0.5, 0.3333, 0.2408], ["C", 0.6667, 0.6667, 0.2408], ["C", 0.8333, 0.0, 0.2408], ["C", 0.6667, 0.1667, 0.2408], ["C", 0.8333, 0.5, 0.2408], ["C", 0.0, 0.8333, 0.2408], ["C", 0.0, 0.3333, 0.2408], ["H", 0.1667, 0.6667, 0.2649], ["H", 0.3333, 0.0, 0.2649], ["H", 0.1667, 0.1667, 0.2649], ["H", 0.3333, 0.5, 0.2649], ["H", 0.5, 0.8333, 0.2649], ["H", 0.5, 0.3333, 0.2649], ["H", 0.6667, 0.6667, 0.2649], ["H", 0.8333, 0.0, 0.2649], ["H", 0.6667, 0.1667, 0.2649], ["H", 0.8333, 0.5, 0.2649], ["H", 0.0, 0.8333, 0.2649], ["H", 0.0, 0.3333, 0.2649], ["O", 0.6647, 0.053, 0.8692], ["O", 0.4933, 0.7586, 0.9152], ["O", 0.5728, 0.6805, 0.7027], ["Si", 0.0037, 0.8212, 0.6651], ["O", 0.014, 0.0721, 0.7988], ["O", 0.5671, 0.9207, 0.8178], ["O", 0.1049, 0.1451, 0.6997], ["O", 0.1345, 0.3139, 0.9629], ["O", 0.6732, 0.8589, 0.6559], ["O", 0.9205, 0.9246, 0.7455], ["Y", 0.1539, 0.0191, 0.7308], ["Si", 0.9348, 0.3589, 0.676], ["O", 0.9863, 0.8301, 0.7002], ["O", 0.6132, 0.4596, 0.7011], ["Y", 0.0046, 0.4522, 0.8847], ["O", 0.7688, 0.9772, 0.9158], ["Si", 0.9985, 0.2095, 0.8099], ["Si", 0.4056, 0.0706, 0.6774], ["O", 0.6676, 0.3531, 0.6516], ["O", 0.1621, 0.9587, 0.8409], ["O", 0.0484, 0.5032, 0.746], ["O", 0.3354, 0.9218, 0.8064], ["Si", 0.3826, 0.3008, 0.7803], ["O", 0.8373, 0.439, 0.9191], ["Y", 0.2338, 0.459, 0.7477], ["Si", 0.3295, 0.7085, 0.927], ["O", 0.9191, 0.2361, 0.8992], ["O", 0.9188, 0.794, 0.8624], ["O", 0.8574, 0.2075, 0.6557], ["Si", 0.6604, 0.8121, 0.9268], ["O", 0.0064, 0.513, 0.9658], ["O", 0.7589, 0.9878, 0.7743], ["Si", 0.2273, 0.9921, 0.8073], ["O", 0.5442, 0.3984, 0.9111], ["O", 0.4834, 0.4786, 0.962], ["Y", 0.4287, 0.5344, 0.8912], ["O", 0.1181, 0.3384, 0.8312], ["O", 0.317, 0.1651, 0.8039], ["Si", 0.2693, 0.4815, 0.8183], ["O", 0.8569, 0.6796, 0.6521], ["Si", 0.7867, 0.7601, 0.8378], ["O", 0.6677, 0.9759, 0.718], ["Y", 0.6994, 0.4055, 0.8167], ["O", 0.6495, 0.1513, 0.9177], ["Y", 0.0587, 0.1575, 0.9258], ["O", 0.8225, 0.379, 0.6973], ["Si", 0.6593, 0.1675, 0.9532], ["O", 0.3258, 0.6894, 0.7352], ["O", 0.5403, 0.1902, 0.6972], ["Y", 0.8011, 0.8875, 0.698], ["O", 0.1386, 0.9494, 0.9032], ["O", 0.3276, 0.4158, 0.7918], ["Si", 0.1591, 0.845, 0.9265], ["O", 0.0394, 0.0852, 0.8753], ["O", 0.1388, 0.9068, 0.7768], ["Si", 0.7527, 0.1068, 0.8999], ["O", 0.7329, 0.8684, 0.849], ["O", 0.1477, 0.8292, 0.6513], ["O", 0.0039, 0.4928, 0.6525], ["O", 0.302, 0.9593, 0.7026], ["O", 0.8362, 0.6318, 0.9629], ["Si", 0.4223, 0.3412, 0.938], ["Si", 0.6888, 0.0532, 0.7505], ["Si", 0.9203, 0.372, 0.7651], ["O", 0.3015, 0.8383, 0.9173], ["O", 0.3681, 0.5489, 0.8469], ["O", 0.8447, 0.144, 0.8264], ["O", 0.5526, 0.3898, 0.7808], ["O", 0.324, 0.6783, 0.9625], ["O", 0.2342, 0.5831, 0.7968], ["O", 0.1787, 0.3211, 0.6508], ["Si", 0.5082, 0.5198, 0.6893], ["O", 0.5189, 0.0201, 0.9655], ["Si", 0.5111, 0.0199, 0.8019], ["O", 0.9882, 0.9608, 0.6522], ["Si", 0.7052, 0.9975, 0.8395], ["O", 0.4743, 0.9921, 0.6554], ["O", 0.8516, 0.4676, 0.8581], ["Si", 0.1713, 0.3023, 0.6861], ["O", 0.6797, 0.694, 0.9087], ["O", 0.3386, 0.6716, 0.655], ["O", 0.344, 0.1492, 0.6545], ["O", 0.6609, 0.3117, 0.966], ["Si", 0.8799, 0.9386, 0.7794], ["Si", 0.066, 0.9553, 0.8699], ["O", 0.8075, 0.1712, 0.9648], ["O", 0.8284, 0.7983, 0.802], ["Si", 0.9166, 0.5596, 0.9445], ["Y", 0.1977, 0.7224, 0.7684], ["O", 0.5003, 0.5031, 0.6533], ["O", 0.8788, 0.4503, 0.7901], ["O", 0.2886, 0.2465, 0.7496], ["O", 0.9954, 0.9988, 0.9614], ["O", 0.0155, 0.2963, 0.7781], ["O", 0.6609, 0.8155, 0.9628], ["O", 0.019, 0.6848, 0.9189], ["O", 0.3332, 0.424, 0.7006], ["O", 0.2916, 0.3277, 0.9163], ["Y", 0.4451, 0.8008, 0.6938], ["Y", 0.7554, 0.5516, 0.89], ["O", 0.2334, 0.5676, 0.906], ["O", 0.163, 0.8571, 0.9626], ["O", 0.787, 0.2296, 0.7491], ["O", 0.6767, 0.5896, 0.8437], ["O", 0.0626, 0.3623, 0.6973], ["Si", 0.6636, 0.3506, 0.6877], ["O", 0.3556, 0.196, 0.9603], ["O", 0.5861, 0.1752, 0.8162], ["O", 0.5321, 0.0127, 0.7652]]}, "definitions": "The barrier for holes is the channel's valence edge less the insulator's, and that for electrons is the insulator's conduction edge less the channel's. By our own rule, the glass's valence edge passes over one filled level for every 20 anions, which in oxides usually puts it 0.2 to 0.7 eV under the highest, and with nitrogen can put it further. Its conduction edge passes over up to as many empty levels that are spread over fewer than ten atoms.", "run_times": ["r²SCAN and HSE06 on the channel's crystal (8 atoms): 8 s on 16 vCPUs (Intel Xeon).", "melt, quench and vibrations of the glass with PET-MAD, 6 runs (114 atoms): 1,018 to 1,078 s each on 4 vCPUs (Intel Xeon).", "r²SCAN relaxation of the glass in the DFT code, 6 runs (114 atoms): 362 to 572 s each on 16 vCPUs (AMD EPYC, Intel Xeon).", "levels of the glass in the DFT code, once with HSE06 and twice with dielectric-dependent PBE0, 6 runs (114 atoms): 192 to 746 s each on 16 vCPUs (AMD EPYC, Intel Xeon).", "melt and quench of the insulator on the channel with PET-MAD, 10 runs (277 atoms): 970 to 1,846 s each on 16 vCPUs (AMD EPYC, Intel Xeon).", "r²SCAN relaxation of the stack in the DFT code, 10 runs (373 atoms): 137 to 242 s each on 16 vCPUs (AMD EPYC, Intel Xeon)."]}